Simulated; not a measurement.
{"formula": "Cu2ZnSnS4", "space_group": "I-4", "property": "relaxed structure and ground state", "method": {"name": "optB86b-vdW", "program": "VASP 6.6.1", "in_general": "The crystal is relaxed with density functional theory in VASP, a plane-wave PAW code, using optB86b-vdW, a nonlocal van der Waals functional, with spin. DFT starts from a learned potential's guess (PET-MAD or PET-OMat) where that lies near the starting structure, and from the starting structure too where the guess goes far. A few collinear magnetic orders are tried wherever a moment survives, and the relaxation keeps the starting symmetry unless such an order lowers it. All this is at 0 K, for perfectly ordered crystals, without zero-point energy, spin–orbit coupling or a Hubbard U. VASP gives the energies, forces and stresses, and our own optimiser moves the atoms and the cell, with the stress corrected for the finite cutoff."}, "values": {"volume_Å3_per_atom": 20.0, "density_g_per_cm3": 4.56, "formation_energy_eV_per_atom": -0.494, "band_gap_eV": 0.09, "least_direct_gap_eV": 0.09, "magnetic_order": "none"}, "structure": {"cell": {"a": 5.429, "c": 10.856}, "sites": [["Cu", "2a", 0, 0, 0], ["Cu", "2c", 0, 0.5, 0.25], ["Zn", "2b", 0, 0, 0.5], ["Sn", "2d", 0, 0.5, 0.75], ["S", "8g", 0.241, 0.2664, 0.3797]], "relaxed_in": "optB86b-vdW", "starting_structure": "a measured one from the Crystallography Open Database", "before_relaxation": {"space_group": "I-4", "cell": {"a": 5.434, "c": 10.85}, "sites": [["Cu", "2a", 0, 0, 0], ["Cu", "2c", 0, 0.5, 0.25], ["Zn", "2b", 0, 0, 0.5], ["Sn", "2d", 0, 0.5, 0.75], ["S", "8g", 0.2434, 0.2562, 0.3782]]}}, "measured": ["Measured at 293 K: a = 5.434 Å and c = 10.850 Å (Choubrac et al., Inorganic Chemistry, 2012; COD 4328658). The relaxed volume is 0.1% smaller. In the measured cell, the relaxed fractional coordinates put every atom within 0.06 Å of its measured place."], "notes_on_the_results": {"notes": ["Relaxed Cu₂ZnSnS₄: space group I-4, 8 atoms in the primitive cell, 20.00 Å³ per atom, 4.56 g/cm³", "Neighbours: Cu1 has 4 S at 2.30 Å [CuS₄ tetrahedron]. Cu2 has 4 S at 2.30 Å [CuS₄ tetrahedron, angles 105 to 112°]. Zn has 4 S at 2.35 Å [ZnS₄ tetrahedron]. Sn has 4 S at 2.46 Å [SnS₄ tetrahedron]. S has 2 Cu at 2.30 Å, 1 Zn at 2.35 Å and 1 Sn at 2.46 Å. The shortest Cu–Cu distance is 3.84 Å, Cu–Zn 3.84 Å, Cu–Sn 3.84 Å and Zn–Sn 3.84 Å.", "Formation energy: −0.494 eV per atom, from fcc Cu (space group Fm-3m), hcp Zn (space group P6_3/mmc), white Sn (space group I4_1/amd; optB86b-vdW puts this form 23 meV per atom lower than grey Sn) and orthorhombic S₈ (space group Fddd).", "Magnetism: no moments. No lower state came from starting with parallel spins.", "Band gap (optB86b-vdW): 0.09 eV, direct, at Γ."]}, "run_times": {"this_calculation": ["VASP, optB86b-vdW single point, 4 runs (8 atoms): from 37 s (128 k-points, light settings) to 76 s (288 k-points) on 16 vCPUs, summing to 3.9 min.", "The learned potential PET-OMat, finite-difference Hessian to precondition DFT's relaxation, 2 runs (8 atoms): 9 s each on 4 vCPUs (Intel Xeon).", "VASP, optB86b-vdW relaxation, 2 runs (8 atoms, 3 steps): 1.9 min (75 k-points) and 2.1 min (128 k-points) on 16 vCPUs (AMD EPYC).", "VASP, optB86b-vdW single point with band energies (8 atoms, 245 k-points, bands at 132 k-points): 2.2 min on 16 vCPUs (Intel Xeon).", "Together these used 2.7 vCPU-hours."]}}